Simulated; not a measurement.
{"material": "amorphous Al₃₉B₃₂Si₂₉ oxynitride with 49% N", "nominal_atomic_percent": {"Al": 16.8, "B": 13.79, "N": 27.89, "O": 29.03, "Si": 12.49}, "how_its_cells_were_made": "The learned potential PET-MAD-S 1.6 cooled 6 melts of about 101 atoms (starting temperature 3800 to 4300 K) at 100 to 120 K/ps, with its pressure corrected to DFT's, to 45% of their starting temperature, and then to 300 K in a few ps. VASP, in r²SCAN+rVV10 without spin, then relaxed each glass's atoms and volume at 0 K. Springs kept the hot anions from pairing. So fast a quench leaves more disorder than a real glass has, and the composition may really crystallise or unmix.", "cell": "Number 4 of 6. One cell's values scatter about the glass's.", "atoms_in_the_cell": {"Al": 17, "B": 13, "N": 28, "O": 29, "Si": 13}, "structure": {"method": "A learned potential's quench, last relaxed in r²SCAN+rVV10 by our DFT code.", "cubic_cell_side_angstrom": 10.156, "positions_angstrom": {"Al": [[3.64, 7.18, 2.04], [4.49, 0.22, 3.18], [5.8, 9.29, 7.41], [0.76, 1.7, 8.75], [1.23, 7.18, 6.61], [7.51, 3.81, 5.04], [8.02, 0.57, 1.97], [6.82, 4.35, 10.06], [3.29, 1.33, 6.95], [5.56, 5.33, 3.73], [4.49, 6.95, 6.51], [8.29, 8.43, 7.1], [5.96, 2.97, 7.19], [8.01, 2.04, 9.36], [7.86, 5.05, 7.56], [8.67, 5.57, 2.54], [2.62, 4.59, 3.21]], "B": [[3.34, 9.23, 5.54], [5.18, 1.01, 8.98], [0.31, 3.83, 3.01], [1.77, 9.96, 3.62], [8.44, 3.38, 1.69], [4.18, 3.25, 9.36], [5.28, 5.46, 8.61], [4.49, 4.29, 1.39], [3.16, 6.93, 4.59], [1.33, 4.79, 8.35], [4.56, 2.98, 4.9], [7.05, 1.12, 4.56], [5.88, 8.73, 1.59]], "N": [[8.14, 0.53, 3.79], [8.1, 2.19, 1.03], [9.85, 6.98, 2.27], [1.0, 3.9, 4.36], [4.25, 6.33, 8.19], [9.43, 9.7, 1.5], [2.9, 7.76, 5.74], [9.04, 3.7, 3.0], [3.43, 3.57, 0.5], [3.95, 1.81, 9.13], [1.19, 5.34, 7.02], [1.48, 1.32, 0.38], [0.65, 9.0, 4.13], [4.23, 5.35, 2.33], [1.79, 5.62, 9.5], [7.44, 5.83, 4.02], [4.56, 2.45, 6.23], [2.34, 6.74, 3.44], [0.02, 6.43, 4.96], [1.26, 4.15, 1.95], [6.64, 5.89, 9.01], [9.19, 1.3, 8.26], [0.82, 8.7, 10.11], [1.11, 3.48, 8.96], [7.43, 2.06, 5.74], [3.11, 9.93, 4.35], [5.13, 4.02, 8.73], [3.39, 3.09, 4.06]], "O": [[1.98, 9.54, 2.21], [6.52, 9.89, 1.52], [6.2, 7.6, 0.86], [9.69, 0.41, 5.89], [5.76, 3.69, 4.31], [3.41, 7.47, 0.39], [5.11, 9.85, 8.94], [8.14, 4.69, 1.09], [4.35, 6.17, 4.83], [6.58, 4.51, 6.51], [6.35, 1.7, 8.61], [5.86, 7.92, 6.36], [8.23, 6.62, 6.77], [1.26, 1.22, 3.69], [5.75, 3.89, 1.2], [4.8, 8.56, 2.49], [7.93, 3.72, 8.77], [9.01, 4.29, 6.1], [10.13, 8.35, 7.42], [7.22, 8.47, 8.55], [7.39, 9.98, 6.82], [4.02, 9.82, 6.62], [8.44, 8.39, 5.14], [1.7, 0.28, 8.06], [2.2, 7.84, 8.11], [8.65, 7.21, 0.02], [1.86, 2.05, 6.22], [4.04, 1.1, 1.72], [5.78, 0.91, 4.13]], "Si": [[1.93, 2.38, 4.64], [9.66, 8.09, 0.94], [2.95, 6.8, 9.19], [3.12, 1.69, 0.58], [7.12, 7.35, 9.69], [9.34, 9.77, 4.53], [0.91, 10.05, 1.09], [8.49, 1.09, 6.73], [0.7, 7.38, 3.59], [8.42, 6.75, 5.11], [0.33, 4.81, 5.65], [1.71, 4.18, 0.3], [1.09, 9.0, 8.51]]}}, "density": {"method": "The volume that VASP's r²SCAN+rVV10 gave after the learned potential's quench.", "known_error": "It was 4% from the measured density (root mean square) in 45 oxide glasses and dense films.", "g_per_cm3": 2.89}, "thermal_conductivity": {"method": "Calculated by the harmonic theory of Allen and Feldman, in r²SCAN+rVV10 without spin, by our plane-wave PAW DFT code. That relaxed the cell's atoms again at its volume, to 0.003 eV/Å, and found its force constants by perturbation theory, at 500 eV and Γ. They were interpolated to 4×4×4 wavevectors, with the long-ranged forces of the Born charges. A mode's diffusivity sums its couplings to the others by the heat flux, and we gave that sum's delta function a Gaussian's standard deviation of 1.8 meV, which is four spacings of the lower half of the modes. The modes have Bose–Einstein statistics, and the structure is frozen at every temperature. Anharmonicity, the long free paths of sound waves, any electrons' heat and a film's interfaces are left out.", "known_error": "It usually reads low, and it failed its check on films. For about 55 bulk oxide glasses at room temperature, it gave a median 0.8 of the measured value, and 0.65 to 1.1 for eight in ten. About a quarter of those were measured as diffusivities, which we multiplied by our own heat capacities. For 19 oxide and nitride films the median was 0.8 too, but that range was 0.5 to 1.6, and it predicted the changes between one laboratory's films no better than assuming none. In–Zn and In–Ga–Zn oxides read 0.45 to 0.75, and no oxide of Hf or Zr could be checked. Other temperatures are nearly unchecked, and the cold values can be much lower still, as Si₃N₄'s was at 100 K.", "cautions": ["Some of these results are doubtful; see the notes after them."], "at_300_k_w_per_m_k": 1.24, "along_x_y_and_z_at_300_k_w_per_m_k": [1.2, 1.23, 1.3], "by_temperature_w_per_m_k": {"100 K": 0.481, "150 K": 0.758, "200 K": 0.969, "250 K": 1.13, "300 K": 1.24, "400 K": 1.4, "500 K": 1.5, "600 K": 1.56}, "notes_on_the_results": {"cautions": ["In this cell, halving or doubling the Gaussian changes the value at 100 K by 12%."]}}, "dielectric_response": {"method": "Perturbation theory in r²SCAN+rVV10 by our DFT code, on a shifted 2×2×2 mesh, with the ions' part from the harmonic modes at Γ. One soft mode can dominate that part in a cell.", "known_error": "These weren't themselves checked against measurements. In 356 oxide cells both constants were a median 2% above those of a method in VASP, whose static constant erred by about 25% against measured oxides. That one was 1.6 to 1.8 times too high for five of nine films with much La or Zr, and only 0.4 to 0.6 of the four highest measured constants, those of Nb₂O₅, SrTa₂O₆, LaLuO₃ and a bismuth borate.", "electronic_dielectric_constant": 3.38, "static_dielectric_constant": 8.22, "mean_born_charges_e": {"Al": 2.88, "B": 2.07, "N": -2.23, "O": -1.9, "Si": 3.21}}, "run_times": ["r²SCAN+rVV10 relaxation, perturbation theory with a field and Allen–Feldman sums in our DFT code (100 atoms): 310 s on 16 vCPUs (AMD EPYC)."]}